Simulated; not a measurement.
{"formula": "RbKMnSe2S", "space_group": "C2/m", "property": "effective masses", "method": {"name": "r²SCAN+rVV10 without spin–orbit coupling or phonons, as the bare bands' conductivity masses, averaged over each edge's carriers at 300 K", "program": "The DFT code and BoltzTraP2 26.3.1"}, "notes": ["A carrier's mass is the harmonic mean over directions.", "The distance to the next band is the least at one k-point, among the states within 0.1 eV of the edge.", "The moments are held in their order, which a real crystal may have lost at 300 K. Another order, even of nearly the same energy, can halve or double a heavy mass.", "Values are capped at 50 mₑ. A heavier mass is only rough, and the interpolation's noise can make it far too light.", "The remaining notes are on the crystal's structure and ground state.", "Without a U, the gap in r²SCAN+rVV10 of a compound with moments on an open d shell can be several times too narrow.", "r²SCAN+rVV10 can choose the wrong magnetic order, or give one to a crystal that really has none."], "caution": "Some of these results are doubtful; see the notes after them.", "structure": {"cell": {"a": 12.907, "b": 6.78, "c": 9.5, "beta": 121.18}, "sites": [["Rb", "4i", 0.1989, 0, 0.832], ["K", "4i", 0.4135, 0, 0.6442], ["Mn", "4i", 0.1059, 0, 0.1695], ["Se", "4i", 0.1156, 0, 0.4144], ["Se", "4i", 0.3054, 0, 0.2498], ["S", "4g", 0, 0.2432, 0]], "relaxed_in": "r²SCAN+rVV10", "starting_structure": "a calculated one from the Open Quantum Materials Database"}, "values": {"electron_mass_mₑ": 4.0, "electron_masses_by_direction_mₑ": {"along b": 1.5, "at 21° from the normal to the ab plane": 16, "at 3° from [10−1]": 40}, "electron_density_of_states_mass_mₑ": 8.2, "effective_density_of_conduction_states_at_300_K_per_cm3": 5.9e+20, "distance_to_the_next_conduction_band_of_its_spin_eV": 0.0, "hole_mass_mₑ": 7.2, "hole_masses_by_direction_mₑ": {"along c": 3.1, "along b": 11, "normal to the bc plane": "over 50"}, "hole_density_of_states_mass_mₑ": 12, "effective_density_of_valence_states_at_300_K_per_cm3": 1e+21, "distance_to_the_next_valence_band_of_its_spin_eV": 0.0}, "ground_state": {"method": "r²SCAN+rVV10", "program": "dft", "energy_above_hull_meV_per_atom": 117, "magnetic_order": "antiferromagnetic"}, "notes_on_the_results": {"notes": ["Holes: 3.15 mₑ along c, 11.3 along b and 100 normal to the bc plane, with a harmonic mean of 7.22. Their density-of-states mass, with all bands and valleys, is 11.7 mₑ. At the edge's own wavevector, the next band of its spin lies 0.07 eV lower. Among the states within 0.1 eV of the edge, that vertical distance falls to zero.", "The gap of these bands, 0.38 eV, is well under HSE06's, 0.84, but HSE06 can overstate the gaps of such compounds, so either may be the nearer.", "The real crystal may be a metal, without these band edges.", "The magnetic cell is twice as large as the crystal's primitive cell. That folds the bands, so the next band can be the same one, brought from another wavevector.", "A check of the slopes at some points suggests that the interpolation makes the electrons about 7% too light.", "The remaining notes are on the crystal's structure and ground state.", "The crystal's relaxation began in space group P-1 with 12 atoms in the primitive cell, and ended within 0.03 Å of the higher symmetry of space group C2/m."], "on_the_method": {"known_error": "We have no test on magnets or on bands as narrow as its electrons' and holes', whose masses depend strongly on the functional, and whose real carriers often hop as small polarons."}}, "run_times": {"this_property": ["r²SCAN+rVV10 single point with band energies, 6 runs (24 atoms, 60 k-points, spin-polarised): from 52 s (bands at 2 k-points) to 3.8 min (bands at 320 k-points) on 16 vCPUs (Intel Xeon), summing to 14 min.", "BoltzTraP2, band interpolation and Boltzmann transport (24 atoms, 18 bands, 554 irreducible k-points): 9 s on 4 vCPUs (Intel Xeon).", "Together these used 3.7 vCPU-hours."]}}